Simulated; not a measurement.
{"formula": "Sr2GeO4", "space_group": "Pna2_1", "property": "point defect", "of": {"defect": "interstitial Ge"}, "method": {"name": "r²SCAN supercell at one k-point, searched from several starting structures in PBEsol, relaxed in VASP, given its energies by single points in our DFT code, corrected for its size, and set against HSE06's band edges", "program": "VASP 6.6.1 for the supercells' structures, with our DFT code for their energies, our DFT code for the band edges and the permittivity, and pydefect 0.10.1 for the correction", "known_error": "This sort of defect wasn't checked systematically, but donors' levels deeper than 0.1 eV were 0.4 eV from measured ones on average, and anion vacancies' 0.6 eV; formation energies were 0.5 eV off for Schottky and Frenkel pairs, nearly all in halides, and a like calculation of neutral oxygen vacancies was 0.8 eV off. All those tests but the oxygen vacancies' had VASP's energies for the supercells, and not our DFT code's. The cells weren't relaxed again in our DFT code, which would usually change the energies only slightly. A capture's relaxation and emission peak are more sensitive to that."}, "notes": ["Charges from +4 to 0 were calculated, in a supercell of 112 atoms whose images lie 11.5 Å apart. There, at one mean-value k-point, away from Γ, VASP relaxed 19 defect structures with PBEsol, and then, with r²SCAN, the best at each charge that the defect held. A relaxation stops, often at its first step in the second functional, once it is predicted to gain under 4 meV more in the first or 8 meV in the second, and that gain is counted. One that runs out of steps may have up to 50 meV left. The size correction (after Kumagai and Oba) uses a static permittivity of 12.1 to 13.5 by axis.", "The remaining notes are on the crystal's structure and ground state.", "The gap in r²SCAN is typically 20 to 30% too narrow, by our tests."], "caution": "Some of these results are doubtful; see the notes after them.", "structure": {"cell": {"a": 14.306, "b": 5.877, "c": 9.936}, "sites": [["Sr", "4a", 0.0442, 0.2237, 0], ["Sr", "4a", 0.1209, 0.203, 0.3672], ["Sr", "4a", 0.1286, 0.728, 0.7721], ["Sr", "4a", 0.2035, 0.7088, 0.142], ["Ge", "4a", 0.0207, 0.2723, 0.6536], ["Ge", "4a", 0.2355, 0.7188, 0.486], ["O", "4a", 0.005, 0.0458, 0.7651], ["O", "4a", 0.0301, 0.4782, 0.2221], ["O", "4a", 0.0433, 0.7865, 0.0051], ["O", "4a", 0.1232, 0.82, 0.5186], ["O", "4a", 0.1364, 0.3313, 0.6134], ["O", "4a", 0.2025, 0.1444, 0.135], ["O", "4a", 0.2038, 0.4652, 0.9305], ["O", "4a", 0.2478, 0.5074, 0.3624]], "relaxed_in": "r²SCAN", "starting_structure": "a calculated one from the Materials Project"}, "values": {"host_band_gap_eV": 5.47, "stable_charges": [4, 2, 0], "further_charges_may_be_stable": true, "transition_levels": [{"charges": "+4/+2", "above_valence_band_eV": 2.11, "below_conduction_band_eV": 3.37}, {"charges": "+2/0", "above_valence_band_eV": 3.36, "below_conduction_band_eV": 2.11}], "formation_energy_with_fermi_level_at_valence_band_top_eV": {"+4": -6.63, "+3": -4.28, "+2": -2.42, "+1": 1.26, "0": 4.3}, "formation_energy_with_fermi_level_in_mid_gap_eV": 3.05, "growth_for_these_energies": {"favours_the_defect": "most", "chemical_potentials_from_elements_at_0_K_eV": {"Ge": 0.0}, "in_equilibrium_with": ["elemental Ge"]}, "opposite_growth": {"chemical_potentials_from_elements_at_0_K_eV": {"Ge": -5.12}, "in_equilibrium_with": ["O₂ gas at 1000 K and 1 bar", "solid SrO from the Materials Project"], "adds_to_formation_energy_eV": 5.12}, "capture_of_a_carrier": {"charge_before": 0, "captures": "hole", "zero_phonon_line_eV": 3.04, "relaxation_energy_eV": 1.35, "mean_phonon_energy_meV": 47, "huang_rhys_factor": 28.9, "classical_barrier_to_nonradiative_capture_eV": 0.52, "emission_peak_if_radiative_eV": 1.69, "emission_width_at_300_K_eV": 0.7}}, "ground_state": {"method": "r²SCAN", "program": "our DFT code", "energy_above_hull_meV_per_atom": 0, "magnetic_order": "none"}, "notes_on_the_results": {"notes": ["Aligned by the mean electrostatic potential, HSE06's valence-band top lies 0.80 eV below r²SCAN's, and its conduction-band bottom 0.21 eV above r²SCAN's, whose gap is 4.46 eV with the supercell's settings. Unless it is said below, a deep level stays put while those edges move, so its depth changes by that edge's shift.", "The formation energies and levels are from single points in our DFT code with r²SCAN, at the same k-point, on the structures that VASP relaxed: the perfect cell's and the defect's at charges of +4, +3, +2, +1 and 0. The elements' energies are our DFT code's too, as the chemical potentials are. The structures, the spins, the orbitals that decide which states count and the relaxation that follows a capture are VASP's. So are r²SCAN's own gap and band edges above, and the energy by which the perfect crystal traps a carrier, which therefore compares only roughly with the energies here.", "The level (+4/+2) takes more than one electron at once (negative U), and there the charge +3 lies 0.24 eV higher. The level (+2/0) takes more than one electron at once (negative U), and there the charge +1 lies 0.32 eV higher.", "At a charge of +2, it has 4 O at 1.97 to 2.33 Å. At a charge of +4, it has 4 O at 1.70 to 1.83 Å, and one Ge atom has moved 0.8 Å away from it. At a charge of 0, it has 3 O at 1.79 to 1.99 Å, and 3 O atoms have moved 0.8 to 1.0 Å off their sites.", "At a charge of 0 the defect can capture a hole from the valence-band top, which frees 3.04 eV. The atoms then move, by 4.1 amu^½ Å in mass-weighted distance, and give 1.35 eV to phonons, so the emission peaks at 1.69 eV. Of that relaxation, 0.29 eV is the correction for the cell's size, mostly for the ions' polarisation beyond it. The motion and its forces are only those within the cell. By the forces that set off that motion, the phonons' mean energy is 47 meV, and so the Huang–Rhys factor is 29. That makes the band 0.59 eV wide at half its height in the cold, and 0.70 eV at 300 K. The two states' parabolas cross 0.52 eV up, which is the classical barrier to capture without light. Any error in HSE06's gap passes into these energies. This capture is at the level (+1/0), 3.04 eV above the valence-band top and 2.43 eV below the conduction-band bottom. That isn't among the levels above, since the state at a charge of +1 misses being stable by 0.32 eV where it comes nearest. In that state, with one unpaired electron and 73% of the atoms' spin on one Ge and two O, it has 3 O at 1.83 to 1.95 Å, and one O atom has moved 0.9 Å off its site. Stiff modes rule the phonons' mean energy, so the Huang–Rhys factor is a lower bound. The hole is taken from its band's edge, though by this method it first traps itself in this crystal, by 1.09 eV, which would lower the zero-phonon line by as much. In our tests in GaN, this method's emission peaks were 0.15 to 0.9 eV too low.", "No run was made at a negative charge, since the search stops where PBEsol shows no level of the defect's own for more electrons, so such a state isn't ruled out.", "O₂ is taken as no richer than at 1000 K and 1 bar, and all else is at 0 K. With the Fermi level less than 1.66 eV above the valence-band top its energy is below zero, so it would form until it had pushed the Fermi level back.", "The size correction reaches 2.4 eV, so the energy at a charge of +4 is less sure. Each charge's spin was chosen in PBEsol, at a k-point that splits degenerate levels, so a higher one may be the true one. Only its likeliest places were calculated, so a lower one may have been missed. Only the nearest neighbours are listed, so longer bonds may be left out. HSE06 often makes so wide a gap too narrow, by a few tenths of an eV or, in the widest, by over 2 eV, so levels may lie further from one edge or both than is given, and one just inside the true gap may be missed. The edges' error also passes into the formation energies of charged states, and of those with a shallow or localised carrier."]}, "run_times": {"this_property": ["Our DFT code, r²SCAN single point, 7 runs: from 36 s (56 atoms, 12 k-points) to 2.6 min (113 atoms, 1 k-point, spin-polarised, charged cell) on 4 vCPUs, summing to 11 min.", "Our DFT code, HSE06 single point (56 atoms, 8 k-points): 2.8 min on 32 vCPUs (AMD EPYC).", "Our DFT code, r²SCAN single point with band energies (56 atoms, 30 k-points, bands at 4 k-points): 22 s on 16 vCPUs (AMD EPYC).", "Our DFT code, r²SCAN DFPT Γ-point phonons, permittivity and Born charges with their ground state (56 atoms, 12 k-points, further k-points of its own for the field's response): 6.8 min on 16 vCPUs (AMD EPYC).", "pydefect, finite-size charge corrections, 20 runs: 2 to 3 s each on 4 vCPUs, summing to 43 s.", "Its runs, timed or not, include those on the perfect crystal, and any on an element, but not those behind its hull of competing phases."]}}